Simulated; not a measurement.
{"formula": "Sr2Bi2Ti2OF2", "space_group": "I4/mmm", "property": "a calculation that gave no result", "of": {"calculation": "a swap", "settings": {"elements": "metals"}}, "method": {"name": "a swap, for the crystal as relaxed in r²SCAN", "program": "dft"}, "notes": ["The remaining notes are on the crystal's structure and ground state.", "Without a U, r²SCAN can turn an insulating oxide or halide with moments into a metal.", "r²SCAN can give a metal moments that are too large, or that the real one lacks, and can choose the wrong order."], "caution": "Some of these results are doubtful; see the notes after them.", "structure": {"cell": {"a": 4.135, "c": 21.483}, "sites": [["Sr", "4e", 0, 0, 0.1856], ["Bi", "4e", 0, 0, 0.4022], ["Ti", "4c", 0, 0.5, 0], ["O", "2a", 0, 0, 0], ["F", "4d", 0, 0.5, 0.25]], "relaxed_in": "r²SCAN", "starting_structure": "a calculated one from the Materials Project"}, "ground_state": {"method": "r²SCAN", "program": "dft", "energy_above_hull_meV_per_atom": 0, "magnetic_order": "antiferromagnetic"}, "notes_on_the_results": {"notes": ["Those differ slightly, which adds to the error of any difference between the runs, and can by itself fail a check.", "It was stopped before it finished.", "The remaining notes are on the crystal's structure and ground state.", "In its magnetic order, a distortion strains the crystal by up to 0.8% and shifts atoms by up to 0.06 Å, which is averaged out in the structure that is given.", "Spin–orbit coupling takes the ground state's density of states at the Fermi level from 0.06 to 0.01 per eV per atom."]}, "run_times": {"this_calculation": ["The learned potential PET-OMat, relaxations of a supercell with an antisite pair, 2 runs (72 atoms): 65 s (14 defect positions) and 96 s (6 defect positions) on 16 vCPUs (AMD EPYC).", "r²SCAN relaxation in a fixed cell, 16 runs (72 atoms, 18 k-points, spin-polarised): from 3.7 min (5 steps) to 22 min (28 steps) on 16 vCPUs, summing to 2.6 h.", "r²SCAN single point, 15 runs (spin-polarised): from 36 s (18 atoms, 72 k-points) to 5.2 min (72 atoms, 18 k-points) on 16 vCPUs (AMD EPYC), summing to 48 min.", "r²SCAN single point, 4 runs (72 atoms, 120 k-points, spin-polarised): 9.5 to 10 min each on 32 vCPUs (AMD EPYC), summing to 40 min.", "r²SCAN relaxation in a fixed cell, with its SCF unconverged, 6 runs (72 atoms, 18 k-points, spin-polarised): from 40 min to 4.2 h (16 steps) on 16 vCPUs, summing to 14 h.", "r²SCAN relaxation in a fixed cell, unfinished (72 atoms, 18 k-points, spin-polarised): 5.0 h on 16 vCPUs (AMD EPYC).", "r²SCAN relaxation in a fixed cell, unfinished, 5 runs (72 atoms, 18 k-points, spin-polarised): 5.0 h each on 32 vCPUs (AMD EPYC), summing to 25 h.", "r²SCAN relaxation in a fixed cell, 2 runs (72 atoms, 18 k-points, spin-polarised): 58 min (8 steps) and 2.5 h (13 steps) on 16 vCPUs (AMD EPYC).", "Together these used 1233 vCPU-hours."]}}